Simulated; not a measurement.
{"formula": "EuPd2", "space_group": "Fd-3m", "property": "magnetic ground state among collinear orders", "method": {"name": "r²SCAN", "program": "dft", "known_error": "On compounds whose moments are Eu's in our tests, it told rightly whether a magnet has a net moment or is an antiferromagnet in 40 of 65, gave a net moment to 25 of the 51 antiferromagnets, and gave moments to all 6 that have no magnetic order. Its competing phases and elements may have used one too. Put on one zero, their energies agreed within 0.13 meV per atom in nine of ten, but about one magnetic run in fifty ended in another state."}, "notes": ["The moments are spins alone, and a site's is that within a sphere whose radius is about 0.4 of its atom's shortest bond.", "The polarisation is averaged over about 0.1 eV.", "Eu's filled 4f levels lie too high, and can add states of one spin at the Fermi level, so the polarisation may be far too large.", "r²SCAN puts Eu's filled 4f levels too high, which narrows the gap of a compound of divalent Eu or closes it, and its volume can be 5% too small.", "r²SCAN can choose the wrong magnetic order in a metal."], "caution": "Some of these results are doubtful; see the notes after them.", "values": {"magnetic_order": "ferromagnetic", "kind_of_order_is_decided_in_this_method": true, "net_moment_μB_per_formula_unit": 7.06, "magnetisation_T": 1.41, "site_moments_μB": {"Eu": 6.87, "Pd": -0.05}, "spin_polarisation_at_fermi_level_percent": 80, "list_of_orders": [{"order": "parallel spins", "energy_meV_per_magnetic_atom": 0}, {"order": "spins opposed in 1/4 of the Eu–Eu pairs at 3.36 Å and 7/12 at 6.44 Å", "energy_meV_per_magnetic_atom": 28}, {"order": "spins opposed in 1/4 of the Eu–Eu pairs at 3.36 Å and 3/4 at 6.44 Å", "energy_meV_per_magnetic_atom": 32}, {"order": "spins opposed in half of the Eu–Eu pairs at 3.36 Å and half at 6.44 Å", "energy_meV_per_magnetic_atom": 38}, {"order": "spins opposed in all of the Eu–Eu pairs at 3.36 Å and all at 6.44 Å", "energy_meV_per_magnetic_atom": 60}]}, "measured": ["The measured magnetic order is ferromagnetic, by magnetisation measurements, on a single crystal, at low temperature (Nakamura et al., Journal of the Physical Society of Japan, 2016).", "The measured net moment is 7 μB per formula unit, by magnetisation measurements, on a single crystal (Nakamura et al., Journal of the Physical Society of Japan, 2016).", "A real order can be non-collinear, or repeat over a longer distance than any of the few arrangements that are calculated.", "A measured moment includes the orbital part, which a calculation without spin–orbit coupling leaves out.", "Measured: net moment 2.33 μB/atom (by magnetisation measurements, on a single crystal).", "Measured: ordered moment 7 μB (single crystal, for Eu, magnetization)."], "structure": {"origin_choice": 2, "cell": {"a": 7.762}, "sites": [["Eu", "8a", 0.125, 0.125, 0.125], ["Pd", "16d", 0.5, 0.5, 0.5]], "relaxed_in": "r²SCAN", "starting_structure": "a calculated one from the Materials Project"}, "ground_state": {"method": "r²SCAN", "program": "dft", "energy_above_hull_meV_per_atom": 0}, "notes_on_the_results": {"notes": ["By their coarse meshes of k-points, the list's energies can be several meV off.", "This is the lowest state found from six collinear starts. The list's distances and energies, per Eu, are from rougher runs with fewer k-points, on the structure relaxed from parallel spins. With the two compared states relaxed and with the full k-points, the best other state of short period lies 32 meV per Eu higher. An order that turns over less often, as with two layers up and two down, lies closer to parallel spins, at +28 meV per Eu in the rougher runs, but isn't counted as the best other state. The list leaves out further states, from +44 up."]}}